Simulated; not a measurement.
{"formula": "Bi2WO6", "space_group": "Pca2_1", "property": "point defect", "of": {"defect": "interstitial H"}, "method": {"name": "DD-RSH-CAM supercell at one k-point, with the atoms held where r²SCAN left them after a search in PBEsol, and corrected for its size", "program": "VASP 6.6.1, with our DFT code for the band gap and the permittivities, and pydefect 0.10.1 for the correction", "known_error": "This sort of defect wasn't checked systematically, but donors' levels deeper than 0.1 eV were 0.4 eV from measured ones on average, and anion vacancies' 0.2 eV."}, "notes": ["Charges from +1 to −1 were calculated, in a supercell of 144 atoms whose images lie 11.0 Å apart. There, at one mean-value k-point, away from Γ, VASP relaxed eleven defect structures with PBEsol, and then, with r²SCAN, the best at each charge that the defect held. A relaxation stops, often at its first step in the second functional, once it is predicted to gain under 4 meV more in the first or 8 meV in the second, and that gain is counted. One that runs out of steps may have up to 50 meV left. The size correction (after Kumagai and Oba) uses a static permittivity of 34 to 49 by axis.", "Only its likeliest places were calculated, so a lower one may have been missed. Only the nearest neighbours are listed, so longer bonds may be left out."], "caution": "Some of these results are doubtful; see the notes after them.", "structure": {"cell": {"a": 5.48, "b": 16.569, "c": 5.5}, "sites": [["Bi", "4a", 0.0228, 0.0768, 0], ["Bi", "4a", 0.0242, 0.5768, 0.4917], ["W", "4a", -0.0042, 0.7503, 0.0297], ["O", "4a", 0.0701, 0.1422, 0.6092], ["O", "4a", 0.0755, 0.643, 0.0977], ["O", "4a", 0.2149, 0.7694, 0.7952], ["O", "4a", 0.2283, 0.2688, 0.8498], ["O", "4a", 0.2356, 1.0003, 0.2863], ["O", "4a", 0.2352, 0.5005, 0.7766]], "relaxed_in": "r²SCAN", "starting_structure": "a measured one from the Crystallography Open Database"}, "values": {"host_band_gap_eV": 3.95, "stable_charges": [1, -1], "further_charges_may_be_stable": true, "transition_levels": [{"charges": "+1/-1", "above_valence_band_eV": 3.34, "below_conduction_band_eV": 0.61}]}, "ground_state": {"method": "r²SCAN", "program": "our DFT code", "energy_above_hull_meV_per_atom": 0, "magnetic_order": "none"}, "notes_on_the_results": {"notes": ["VASP then ran DD-RSH-CAM on four of the defect's structures and on the perfect cell, with the atoms held. Those are the states that were stable in r²SCAN or might become so, and the hybrid hasn't tested any other charge. The valence-band top is the perfect cell's highest level, moved by r²SCAN's step from its k-point to the true top, and the gap of 4.0 eV is DD-RSH-CAM's by our DFT code. These values leave out spin–orbit coupling, which narrows the ground state's gap by 0.03 eV. DD-RSH-CAM's share of exact exchange falls from 100% at short range to 18% at long range, which is the inverse of the crystal's electronic permittivity, and is half way between at 0.4 Å. Where a band edge is made of d levels whose shell isn't full, DD-RSH-CAM's gap can be far too wide: by 1 to 3 eV in the monoxides from MnO to NiO (Liu et al., 2020, J. Phys.: Condens. Matter 32, 015502). In our tests it is 0.7 eV too wide in TiO₂, whose shell is empty, and in LiCoO₂, whose cobalt has no moment, it is 6.5 eV where HSE06 gives 4.2.", "As the Fermi level rises through the gap, the defect's charge goes from +1 to −1. (+1/−1) lies 3.34 eV above the valence-band top and 0.61 eV below the conduction-band bottom. It takes more than one electron at once, but there the charge 0 lies 0.05 eV higher, so near that a negative U isn't shown.", "Counting from the valence-band top, the study from r²SCAN's energies, in HSE06's gap of 3.4 eV, has (+1/−1) at 3.14 eV. That puts (+1/−1) 0.21 eV below HSE06's conduction-band bottom. Not all of that study's levels are settled.", "At a charge of +1, it has 1 O at 0.98 Å. At a charge of −1, it has 1 O at 0.97 Å.", "In r²SCAN the lowest state at a charge of −1 came from the proton's own structure, and lies 0.42 eV below the best from the other starting structures. From +1 to that state the H stays bonded to O, and the highest filled orbital then has its largest share, 13%, on one W.", "The remaining notes are on the crystal's structure and ground state.", "Without spin–orbit coupling, a wide gap in r²SCAN of an oxide of Bi is typically within about 10% of the measured edge of absorption."]}, "run_times": {"this_property": ["Our DFT code, r²SCAN DFPT permittivity and Born charges with their ground state (36 atoms, 32 k-points, further k-points of its own for the field's response): 5 s on one H100 GPU.", "Our DFT code, RPA@r²SCAN dielectric matrix at one q-point with its ground state (36 atoms, 2 k-points, 2,083 empty bands, 150 eV screening cutoff): 2.1 min on 16 vCPUs (AMD EPYC).", "Our DFT code, DD-RSH-CAM single point (36 atoms, 18 k-points): 3.0 min on 16 vCPUs (AMD EPYC).", "Our DFT code, DD-RSH-CAM's screened stand-in single point with band energies (36 atoms, 18 k-points, bands at 1 k-point): 4.3 min on 16 vCPUs (AMD EPYC).", "Our DFT code, r²SCAN single point (36 atoms, 18 k-points): 54 s on 4 vCPUs (Intel Xeon Platinum 8488C).", "Our DFT code, HSE06 single point with band energies (36 atoms, 18 k-points, bands at 1 k-point): 3.6 min on 16 vCPUs (AMD EPYC).", "Our DFT code, r²SCAN single point with band energies (36 atoms, 36 k-points, bands at 4 k-points): 41 s on 4 vCPUs (AMD EPYC).", "Our DFT code, r²SCAN DFPT Γ-point phonons, permittivity and Born charges with their ground state (36 atoms, 32 k-points, further k-points of its own for the field's response): 10 s on one H100 GPU.", "pydefect, finite-size charge corrections, 16 runs: 2 to 5 s each on 4 vCPUs, summing to 42 s.", "Its runs, timed or not, include those on the perfect crystal, and the semilocal search for the defect's structures."]}}